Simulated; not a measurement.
{"formula": "HoNi4Cd", "space_group": "F-43m", "property": "optical response and colour of a metal", "method": {"name": "r²SCAN", "program": "our DFT code", "known_error": "In our tests on 21 metals, its reflectance near 633 nm missed the measured one by 4 percentage points in the median, but by 19 to 28 in copper, TiN and AuAl₂, and in an earlier test by 38 in VN."}, "notes": ["The spectrum is that of independent particles, without local fields or spin–orbit coupling. The free electrons' damping isn't calculated, but taken as 0.1 eV. The transitions between bands are smeared by 0.1 eV, and their lifetimes, which would smooth peaks and dips, are left out.", "A reflectance is a flat surface's at normal incidence, and the colour is that of its mirror reflection in daylight. They and ε are means over polarisations. The film is free-standing and has that mean ε, and the sunlight is AM1.5G. The sphere is far smaller than the wavelength, and a value for a range is a mean over photon energy.", "These are the figures of the magnetic order that is given, and can change much with that order. The plasma energy and colour can be far off if the moments are false. The 4f electrons of Ho are held in the core, so every transition from or to them is missing.", "The lowest plasmon is taken as the first energy at which ε₁ rises through zero with an ε₂ under 2, or under 5 if that zero is sharp. The strongest peak of energy loss can lie far higher. Over 8 eV ε₁ often grazes zero, so the plasmon can be many eV wide, and another zero could have counted. Its energy hasn't been tested against measurement.", "The remaining notes are on the crystal's structure and ground state.", "Ho is calculated as trivalent, with its 4f electrons held in the core, so their moment and levels are left out. Its PAW file is pslibrary's, regenerated with an added f projector that was set by agreement with VASP."], "caution": "The crystal's structure or ground state is in some doubt; see the notes after the results.", "values": {"unscreened_plasma_energy_of_free_electrons_eV": 3.46, "lowest_plasmon_eV": 8.99, "interband_onset_eV": null, "reflectance_percent": {"450 nm": 45, "550 nm": 61, "633 nm": 67, "650 nm": 68}, "permittivity_at_633_nm": {"ε1": -12, "ε2": 19}, "interband_ε2": {"0.5 eV": 61, "0.75 eV": 73, "1 eV": 46, "1.25 eV": 41, "1.5 eV": 33, "2 eV": 18, "3 eV": 9.6, "5 eV": 7.6}, "plasmonic_quality_−ε1/ε2_at_633_nm": 0.63, "colour_CIELAB": {"L*": 82, "a*": 0, "b*": 14, "C*": 14}, "sunlight_absorbed_by_an_opaque_piece_percent": 37, "daylight_through_a_10_nm_film_percent": 29, "absorption_of_a_small_sphere_in_water_um2_per_um3": {"400 to 700 nm": 21, "700 to 1350 nm": 3.9}, "mean_interband_ε2_from_800_to_2500_nm": 52}, "structure": {"cell": {"a": 6.939}, "sites": [["Ho", "4a", 0, 0, 0], ["Ni", "16e", 0.624, 0.624, 0.624], ["Cd", "4c", 0.25, 0.25, 0.25]], "relaxed_in": "r²SCAN", "starting_structure": "a calculated one from the Materials Project"}, "ground_state": {"method": "r²SCAN", "program": "our DFT code", "energy_above_hull_meV_per_atom": 0, "magnetic_order_without_4f_moments": "ferromagnetic", "kind_of_order_is_decided_in_this_method": false}, "notes_on_the_results": {"notes": ["The mean ε₁ first rises through zero at 0.44 eV, but with an ε₂ of 72 that is too damped to count as a plasmon. The lowest zero that is sharp, or has little loss, is the plasmon at 8.99 eV.", "Up to 8 eV, the mean ε₂ of the transitions between bands has local peaks of 72 at 0.7 eV, 12 at 4.3 eV and 8.8 at 5.4 eV. It is already over 1 at 0.3 eV, the lowest energy that is looked at, so no onset is given. A clear window, in which it stays under 1 just above the plasmon, is looked for only where the plasmon lies under 5 eV.", "Between 0.5 and 5 eV, a small sphere of it in water absorbs with its most prominent peak at 4.00 eV, where its cross-section for each volume is 41 μm² per μm³ and ε is −0.20 + 9.3i. By 5 eV that cross-section has risen further, to 60. The sphere's plasmon needs ε₁ near −3.5 and a small ε₂.", "The remaining notes are on the crystal's structure and ground state.", "The magnetic order is undecided, since the lowest states are too close to rank with confidence. DFT often gives a metal weak moments, outside its 4f shells, that the real one lacks, so this one's may not be real."]}, "run_times": {"this_property": ["Our DFT code, r²SCAN single point with independent-particle optics (6 atoms, 1,024 k-points, 52 empty bands, spin-polarised): 4.7 min on 4 vCPUs (AMD EPYC)."]}}